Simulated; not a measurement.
{"formula": "ZrN", "space_group": "Fm-3m", "property": "relaxed structure and ground state", "method": {"name": "SCAN", "program": "VASP 6.6.1", "in_general": "The crystal is relaxed with density functional theory in VASP, a plane-wave PAW code, using SCAN, a meta-GGA functional, with spin. DFT starts from a learned potential's guess (PET-MAD or PET-OMat) where that lies near the starting structure, and from the starting structure too where the guess goes far. A few collinear magnetic orders are tried wherever a moment survives, and the relaxation keeps the starting symmetry unless such an order lowers it. All this is at 0 K, for perfectly ordered crystals, without zero-point energy, spin–orbit coupling, a Hubbard U or long-range dispersion forces. VASP gives the energies, forces and stresses, and our own optimiser moves the atoms and the cell, with the stress corrected for the finite cutoff."}, "values": {"volume_Å3_per_atom": 12.04, "density_g_per_cm3": 7.26, "formation_energy_eV_per_atom": -1.96, "band_gap_eV": 0.0, "magnetic_order": "none"}, "structure": {"cell": {"a": 4.584}, "sites": [["Zr", "4a", 0, 0, 0], ["N", "4b", 0.5, 0.5, 0.5]], "relaxed_in": "SCAN", "starting_structure": "a measured one from the Crystallography Open Database", "before_relaxation": {"space_group": "Fm-3m", "cell": {"a": 4.578}, "sites": [["Zr", "4a", 0, 0, 0], ["N", "4b", 0.5, 0.5, 0.5]]}}, "measured": ["Measured at an unlisted temperature: a = 4.578 Å (Monatshefte für Chemie 106, 1137, 1975; COD 1538058). The relaxed volume is 0.4% larger."], "notes_on_the_results": {"notes": ["Relaxed ZrN: space group Fm-3m, 2 atoms in the primitive cell, 12.04 Å³ per atom, 7.26 g/cm³", "Neighbours: Zr has 6 N at 2.29 Å and 12 Zr at 3.24 Å [ZrN₆ octahedron]. N has 6 Zr at 2.29 Å.", "Formation energy: −1.960 eV per atom, from ω-Zr (space group P6/mmm; SCAN puts this form 15 meV per atom lower than hcp Zr) and N₂ molecules.", "Magnetism: no moments. No lower state came from starting with parallel spins.", "Band gap (SCAN): none, so it is a metal. The density of states at the Fermi level, averaged over about 0.1 eV, is 0.32 per eV per atom."]}, "run_times": {"this_calculation": ["VASP, SCAN single point, 3 runs (2 atoms, light settings): from 26 s (12×12×12 k-mesh) to 12 min (12×12×12 k-mesh, spin-polarised) on 4 vCPUs (Intel Xeon), summing to 20 min.", "The learned potential PET-OMat, finite-difference Hessian to precondition DFT's relaxation, 2 runs (2 atoms): 9 to 14 s each on 4 vCPUs.", "VASP, SCAN relaxation, 2 runs (2 atoms, 3 steps): 67 s (12×12×12 k-mesh) and 1.7 min (16×16×16 k-mesh) on 4 vCPUs (Intel Xeon).", "VASP, SCAN single point with band energies (2 atoms, 12×12×12 k-mesh, bands at 145 k-points): 73 s on 4 vCPUs (Intel Xeon).", "Together these used 99 vCPU-minutes."]}}